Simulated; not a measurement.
{"formula": "Ag2GaAlSe4", "space_group": "I-4", "property": "point defect", "of": {"defect": "Ni on Ga's site"}, "method": {"name": "r²SCAN+rVV10 supercell at one k-point, searched from several starting structures in PBEsol, corrected for its size, and set against HSE06's band edges", "program": "VASP 6.6.1, with our DFT code for the band edges and the permittivity, and pydefect 0.10.1 for the correction", "known_error": "Twenty-nine levels of Ti to Cu, nearly all in tetrahedral semiconductors, were 0.2 eV from measured ones on average, but both in gaps of over 3.5 eV were 0.8 too high; formation energies were 0.5 eV off for Schottky and Frenkel pairs, nearly all in halides, and a like calculation of neutral oxygen vacancies was 0.8 eV off."}, "notes": ["Charges from +3 to −3 were calculated, in a supercell of 48 atoms whose images lie 10.9 Å apart. There, at one mean-value k-point, away from Γ, VASP relaxed 34 defect structures with PBEsol, and then, with r²SCAN+rVV10, the best at each charge that the defect held. A relaxation stops, often at its first step in the second functional, once it is predicted to gain under 4 meV more in the first or 8 meV in the second, and that gain is counted. One that runs out of steps may have up to 50 meV left. The size correction (after Kumagai and Oba) uses a static permittivity of 9.2 to 9.4 by axis.", "Where Ni has a partly filled d or f shell, its levels are less sure, since r²SCAN misplaces such a shell.", "The remaining notes are on the crystal's structure and ground state.", "r²SCAN+rVV10 puts Cu's and Ag's filled d levels too high, so such a compound's gap is typically 0.6 to 1.1 eV too narrow, and can close."], "caution": "Some of these results are doubtful; see the notes after them.", "structure": {"cell": {"a": 5.985, "c": 10.886}, "sites": [["Ag", "2a", 0, 0, 0], ["Ag", "2c", 0, 0.5, 0.25], ["Ga", "2b", 0, 0, 0.5], ["Al", "2d", 0, 0.5, 0.75], ["Se", "8g", 0.2163, 0.2509, 0.6259]], "relaxed_in": "r²SCAN+rVV10", "starting_structure": "a calculated one from the Open Quantum Materials Database"}, "values": {"host_band_gap_eV": 1.88, "stable_charges": [0, -1], "transition_levels": [{"charges": "0/-1", "above_valence_band_eV": 0.82, "below_conduction_band_eV": 1.06}], "formation_energy_with_fermi_level_at_valence_band_top_eV": {"+3": 1.42, "+2": 1.62, "+1": 1.1, "0": 0.87, "-1": 1.7, "-2": 3.99}, "formation_energy_with_fermi_level_in_mid_gap_eV": 0.75, "growth_for_these_energies": {"favours_the_defect": "most", "chemical_potentials_from_elements_at_0_K_eV": {"Ni": -0.57, "Ga": -1.52}, "in_equilibrium_with": ["solid AgGaSe₂ from the Materials Project", "solid Ni₃Se₄ from the Materials Project", "solid NiSe₂ from the Materials Project", "solid Ag₉GaSe₆ from the Materials Project"]}, "unpaired_electrons": {"0": 3, "-1": 2}, "capture_of_a_carrier": {"charge_before": 0, "captures": "electron", "zero_phonon_line_eV": 1.06, "relaxation_energy_eV": 0.19, "mean_phonon_energy_meV": 26, "huang_rhys_factor": 7.4, "classical_barrier_to_nonradiative_capture_eV": 1.0, "emission_peak_if_radiative_eV": 0.87, "emission_width_at_300_K_eV": 0.24}}, "ground_state": {"method": "r²SCAN+rVV10", "program": "our DFT code", "energy_above_hull_meV_per_atom": 1, "magnetic_order": "none"}, "notes_on_the_results": {"notes": ["Aligned by the mean electrostatic potential, HSE06's valence-band top lies 0.38 eV below r²SCAN+rVV10's, and its conduction-band bottom 0.23 eV above r²SCAN+rVV10's, whose gap is 1.27 eV with the supercell's settings. Unless it is said below, a deep level stays put while those edges move, so its depth changes by that edge's shift.", "No positive state was found to be stable in the gap (though the crossing (+1/0) lies only 0.23 eV inside the valence band).", "At a charge of −1, with two unpaired electrons and 77% of the atoms' spin on one Ni, it has 4 Se at 2.36 to 2.39 Å, where Ga had 4 Se at 2.41 Å. At a charge of 0, with three unpaired electrons and 56% of the atoms' spin on one Ni, it has 4 Se at 2.34 Å, where Ga had 4 Se at 2.41 Å.", "These energies put the crystal 1 meV per atom above its competing phases of other formulas, which is within the functional's error, so it is taken as level with them, which narrows the chemical potentials' range or fixes them.", "At a charge of 0 the defect can capture an electron from the conduction-band bottom, which frees 1.06 eV. The atoms then move, by 2.9 amu^½ Å in mass-weighted distance, and give 0.19 eV to phonons, so the emission peaks at 0.87 eV. Of that relaxation, 0.07 eV is the correction for the cell's size, mostly for the ions' polarisation beyond it. The motion and its forces are only those within the cell. By the forces that set off that motion, the phonons' mean energy is 26 meV, and so the Huang–Rhys factor is 7.4. That makes the band 0.16 eV wide at half its height in the cold, and 0.24 eV at 300 K. The two states' parabolas cross 1.00 eV up, which is the classical barrier to capture without light. Any error in HSE06's gap passes into these energies. Stiff modes rule the phonons' mean energy, so the Huang–Rhys factor is a lower bound. This isn't the light of a transition within Ni's own d or f shells, which wasn't calculated. In our tests in GaN, this method's emission peaks were 0.15 to 0.9 eV too low.", "With the Fermi level at the valence-band top, the formation energy is 7.31 eV at a charge of −3. By these runs that charge is never stable, and in a larger cell the defect may not keep it.", "With the Fermi level less than 0.19 eV below the conduction-band bottom its energy is below zero, so it would form until it had pushed the Fermi level back.", "At a charge of +2 and +1, where it isn't stable, the last carriers may be the band's own, which only so small a cell holds near the defect. Only the nearest neighbours are listed, so longer bonds may be left out."]}, "run_times": {"this_property": ["Our DFT code, r²SCAN single point, 2 runs (8 atoms): 8 s (4×4×4 k-mesh) and 15 s (200 k-points) on 4 vCPUs (AMD EPYC).", "Our DFT code, r²SCAN single point with band energies, 3 runs (8 atoms): from 9 s (4×4×4 k-mesh, bands at 3 k-points) to 21 s (4×4×4 k-mesh, bands at 62 k-points) on 4 vCPUs (AMD EPYC), summing to 40 s.", "Our DFT code, HSE06 single point with band energies (8 atoms, 75 k-points, bands at 2 k-points): 57 s on 16 vCPUs (AMD EPYC).", "Our DFT code, r²SCAN DFPT Γ-point phonons, permittivity and Born charges with their ground state (8 atoms, 128 k-points, further k-points of its own for the field's response): 78 s on 16 vCPUs (AMD EPYC).", "pydefect, finite-size charge corrections, 39 runs: 2 to 3 s each on 4 vCPUs, summing to 82 s.", "Its runs, timed or not, include those on the perfect crystal, and any on an element, but not those behind its hull of competing phases."]}}